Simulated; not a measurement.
{"material": "amorphous Sb₃₉Ge₂₂Te₃₉", "family": "selector and phase-change alloys", "design": {"base": "Ge", "second": "Te", "second_percent": 39, "third": "Sb", "third_percent": 39, "fourth": null, "fourth_percent": 0}, "nominal_atomic_percent": {"Ge": 22.0, "Sb": 39.0, "Te": 39.0}, "method": "A learned potential (a NEP) cooled 6 melts of about 100 atoms (starting temperature 1200 K) at 0.7 to 6.3 K/ps, under 0.3 GPa, and another, PET-MAD, annealed them. r²SCAN+rVV10 then relaxed each glass's atoms and volume at 0 K. The melts were cooled under a load, which was chosen to bring six trial glasses near their measured densities. So fast a quench leaves more disorder than a real glass has, and the composition may really crystallise or unmix. The cells were relaxed in r²SCAN+rVV10 at one k-point, without spin, first by VASP and then more tightly by our DFT code, which moved a cell's atoms by up to 1.09 Å. The density, the neighbours, the spectrum and HSE06's levels are our DFT code's, of the cells as it left them. The moduli, the formation energy and any dielectric constant are VASP's, of the cells as VASP had left them. A cell counts as relaxed if no force is over 0.15 eV/Å. A learned potential proposes how the ions follow a strain or a field, and directions in which it slides are pinned. That can leave one cell's modulus a fifth too high. The moduli are Voigt's averages, an upper bound. Neighbours are counted within 0.4 Å of the sum of their covalent radii but not across four-membered rings, and their means are over the atoms. The mean bond length averages each kind of bond's median. The formation energy is from the elements' crystals and molecules, whose runs had their own cutoff and k-meshes, with no correction. The electrons' responses are plain r²SCAN's. The spectrum is our DFT code's, of independent electrons on a 2×2×2 mesh, with the empty bands raised by HSE06's shift. Tauc's line is fitted where α is 100,000 to 400,000 per cm. The index is at 1550 nm, from that spectrum alone. The index leaves out the defects' absorption, below the Tauc gap or under 0.25 eV in r²SCAN. A nearly gapless cell's index can be a fifth from the others'. In plain r²SCAN the mean gap of the cells is 0.39 eV at Γ, but 0.19 eV on the spectrum's mesh, so a gap at Γ can overstate a cell's band gap.", "check_against_measurements": {"summary": "Against measurements on chalcogenide films and glasses, this method's mean error, and its root-mean-square error in a change, were: density 3% low and 4% (32 cases, and 1 with no value); Young's modulus 14% low and 20% (32 cases); index 7% high and 11% (18 cases); dielectric constant κ 4% high and 24% (8 cases, and 2 with no value); Tauc gap 22% low and 29% (27 cases). Over amorphous materials of all sorts, they were 1% high and 2% for 50 bond lengths, and 1% high and 13% for 53 coordination numbers. Between like materials the Tauc gap did no better than predicting no change. There were too few cases to judge dielectric constant κ. No formation energy or thermal conductivity was compared. The check didn't have our DFT code's relaxation, spectra and levels, so the errors with those are untested.", "properties": {"density": {"bar": "met", "least_change_taken_as_resolved": "10%"}, "Young's modulus": {"bar": "missed, with an error in a change of 20%, against a bar of 13% and 44% for predicting no change", "least_change_taken_as_resolved": "22%"}, "refractive index": {"bar": "missed, with an error in a change of 11%, against a bar of 3.5% and 22% for predicting no change", "least_change_taken_as_resolved": "13%"}, "mean bond length": {"bar": "missed, with an error in a change of 2.7% among films, against a bar of 2% and 22% for predicting no change", "least_change_taken_as_resolved": "4%"}, "mean coordination number": {"bar": "missed, with an error in a change of 13% (15% among films), against a bar of 10% and 69% for predicting no change", "least_change_taken_as_resolved": "17%"}}, "failed": {"Tauc gap, between like materials": "an error in a change of 29%, against a bar of 9% and 24% for predicting no change"}}, "density_g_per_cm3": {"mean": 5.832, "standard_error": 0.039, "cells": 6}, "youngs_modulus_gpa": null, "refractive_index": {"mean": 5.308, "standard_error": 0.172, "cells": 6}, "tauc_gap_ev": {"mean": 0.396, "standard_error": 0.06, "cells": 6}, "mean_coordination": {"mean": 2.96, "standard_error": 0.018, "cells": 6}, "mean_bond_length_angstrom": {"mean": 2.788, "standard_error": 0.008, "cells": 6}, "formation_energy_ev_per_atom": {"mean": 0.071, "standard_error": 0.002, "cells": 6}, "reuss_lower_bound_on_youngs_modulus_gpa": null, "neighbours": {"Ge": {"Ge": {"number": 0.742, "median_distance_angstrom": 2.507}, "Sb": {"number": 0.977, "median_distance_angstrom": 2.709}, "Te": {"number": 1.939, "median_distance_angstrom": 2.703}}, "Sb": {"Ge": {"number": 0.551, "median_distance_angstrom": 2.709}, "Sb": {"number": 1.436, "median_distance_angstrom": 2.908}, "Te": {"number": 1.214, "median_distance_angstrom": 2.878}}, "Te": {"Ge": {"number": 1.094, "median_distance_angstrom": 2.703}, "Sb": {"number": 1.214, "median_distance_angstrom": 2.878}}}, "spectrum": {"note": "Near and below the gap it includes the defect states that so fast a quench leaves. There one cell's transition can dominate, and so coarse a mesh can exaggerate it. Points that those lowest transitions dominate are left out.", "photon_energy_ev": [0.9, 1.4, 1.9, 2.4, 2.9, 3.4], "epsilon_2": [12.592, 18.406, 22.084, 22.236, 20.755, 17.701]}, "each_cells_hse06_gap_between_levels_at_gamma_ev": [0.516, 0.712, 0.736, 0.434, 0.444, 0.556], "hse06_shift_of_the_spectrum_ev": 0.22, "each_cells_refractive_index": [6.084, 5.362, 5.26, 4.999, 5.187, 4.923], "notes_on_the_results": {"why_null": "Values of youngs_modulus_gpa and reuss_lower_bound_on_youngs_modulus_gpa that aren't known to be sound are left out.", "remarks": ["3 of the 6 melts showed Bragg peaks at first, and ended amorphous only when cooled again, faster.", "Cell 1 gave no response to a field. As VASP had left it, its Born charges missed their sum rule by over 0.1 e an atom, as a stalled run's can, and it is left out.", "Cell 2 gave no response to a field. As VASP had left it, its gap in r²SCAN is under 0.25 eV on the spectrum's finer mesh, which is too narrow for a finite field, and its response is left out.", "Cell 3 gave no response to a field. As VASP had left it, its gap in r²SCAN is under 0.25 eV, which is too narrow for a finite field.", "Cell 4 gave no response to a field. As VASP had left it, its gap in r²SCAN is under 0.25 eV, which is too narrow for a finite field.", "HSE06's highest filled and lowest empty levels at Γ may be a defect's.", "HSE06's shift is how much further apart it puts the six levels on each side of the gap, on average, than r²SCAN does.", "Tauc's line is fitted to the cells' mean r²SCAN spectrum of independent electrons, raised by HSE06's shift, where α is 100,000 to 400,000 cm⁻¹.", "The cells that have a spectrum have a mean density of 5.832 g/cm³.", "These cells' mean spectrum absorbs at the index's wavelength (α is about 80,000 cm⁻¹), so that figure is the real part."]}, "run_times": ["melt and quench on a learned NEP in LAMMPS, and an anneal on PET-MAD-S 1.6, 6 runs (98 to 102 atoms): 1,217 to 1,682 s each on 4 vCPUs (AMD EPYC).", "r²SCAN+rVV10 relaxation in our DFT code, 6 runs (98 to 102 atoms): 62 to 349 s each on 8 vCPUs (AMD EPYC, Intel Xeon).", "r²SCAN optical spectrum and HSE06 levels in our DFT code, 6 runs (98 to 102 atoms): 112 to 158 s each on 16 vCPUs (AMD EPYC)."]}